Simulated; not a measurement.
{"property": "segregation of a dopant, solute or vacancy to a planar fault", "host": "Ir", "host_structure": "fcc", "fault": "intrinsic stacking fault on (1 1 1)", "guest": "As on a site of Ir", "series": ["Guests on sites of Ir at the intrinsic stacking fault on (1 1 1) in fcc Ir"], "definition": "A segregation energy is that of the cell with the guest at a site, less that with it at the reference, 12.2 Å from the fault's middle. A negative one means that the fault binds the guest.", "method": "r²SCAN, with plane waves and PAW, in a fixed periodic cell of 132 sites, in which the faults lie 24 Å apart and the guest 9.4 Å from its images. The learned potential PET-MAD, which knows no charge, relaxed 15 starts, with the guest or its neighbours pushed off each site. r²SCAN relaxed every atom, from each ideal site, keeping each start's symmetry. The plane waves faded out smoothly about a cutoff of 570 eV, with Gaussian smearing of 0.2 eV, and energies are taken to zero width. It was relaxed on 4×4×1 k-points, and its energy is on 7×7×2. The DFT code's search for lower electronic states ran on each final structure, on the coarser mesh, and included magnetic ones. PBEsol and RPBE repeated the main sites as single points on r²SCAN's structures, at 330 and 330 eV. The structures were scaled by 0.996 for PBEsol and 1.011 for RPBE, which brings the pure host to that functional's own volume. There is no spin–orbit coupling, and no vibration or temperature. Neighbours are listed out to 3.32 Å, or to 1.22 times the nearest one's distance if that is more.", "known_errors": "No segregation energy has been checked directly. The changes that they imply in an intrinsic fault's energy missed their check against four measured alloys of Cu and Ag, with 5 to 10% of solute: all fell, as measured, but the median error was 75% (8 mJ/m²), and the three of Cu fell too far. Wider or longer cells, or denser k-meshes, moved the energies of ten substitutional solutes in nonmagnetic elemental metals by 0.005 eV (5%) on average, and at most by 0.02. Larger cells weren't tried in compounds. A search with three times the starts and no symmetry changed one of 13 cases drawn at random, none of them an interstitial, by over 0.01 eV. That was Ni in TiN, by 0.06, which can leave its site in several directions. A metal's expansion is an estimate, corrected by the finer mesh's stress and a guessed stiffness, and can differ by 0.05 Å from its relaxed structure's.", "segregation_energy_on_the_site_nearest_the_fault's_middle_eV": {"r2SCAN": -0.329, "PBEsol": -0.329, "RPBE": -0.322}, "agreement": "The methods agree on the sign. They span 0.007, or 2% of their mean size.", "sites": [{"height_ang": -1.12, "segregation_energy_eV": {"r2SCAN": -0.329, "PBEsol": -0.329, "RPBE": -0.322}, "r2SCAN": {"without_the_guest": {"stacking": "hexagonal", "neighbours_ang": "9 Ir at 2.718, 3 Ir at 2.741", "bader_charge_e": -0.02}, "neighbours_ang": "3 Ir at 2.694, 6 Ir at 2.741, 3 Ir at 2.778", "move_off_the_site_ang": 0.07, "bader_charge_e": 0.36, "segregation_on_the_coarser_mesh_eV": -0.283}}, {"height_ang": -3.34, "segregation_energy_eV": {"r2SCAN": -0.093, "PBEsol": -0.087, "RPBE": -0.091}, "r2SCAN": {"without_the_guest": {"stacking": "cubic", "neighbours_ang": "6 Ir at 2.715, 6 Ir at 2.719", "bader_charge_e": 0.02}, "neighbours_ang": "3 Ir at 2.688, 6 Ir at 2.726, 3 Ir at 2.780", "move_off_the_site_ang": 0.06, "bader_charge_e": 0.38, "segregation_on_the_coarser_mesh_eV": -0.018}}, {"height_ang": -5.55, "segregation_energy_eV": {"r2SCAN": 0.04}, "r2SCAN": {"without_the_guest": {"stacking": "cubic", "neighbours_ang": "3 Ir at 2.713, 9 Ir at 2.720", "bader_charge_e": 0.0}, "neighbours_ang": "9 Ir at 2.728, 3 Ir at 2.743", "move_off_the_site_ang": 0.0, "bader_charge_e": 0.34, "segregation_on_the_coarser_mesh_eV": 0.106}}, {"height_ang": -10.0, "segregation_energy_eV": {"r2SCAN": 0.006}, "r2SCAN": {"without_the_guest": {"stacking": "cubic", "neighbours_ang": "12 Ir at 2.719", "bader_charge_e": 0.0}, "neighbours_ang": "6 Ir at 2.727, 3 Ir at 2.735, 3 Ir at 2.741", "move_off_the_site_ang": 0.0, "bader_charge_e": 0.35, "segregation_on_the_coarser_mesh_eV": 0.022}}, {"height_ang": -12.22, "role": "the reference", "stands_at_eV": 0.0, "r2SCAN": {"without_the_guest": {"stacking": "cubic", "neighbours_ang": "12 Ir at 2.719", "bader_charge_e": 0.0}, "neighbours_ang": "6 Ir at 2.726, 6 Ir at 2.737", "move_off_the_site_ang": 0.0, "bader_charge_e": 0.35}}], "change_in_the_fault's_energy_for_each_percent_of_those_sites_mJ_per_m2": {"about": "It's an estimate for dilute guests spread at random, with no segregation. One part sums the energies on the 6 atomic planes of Ir nearest the fault, and is uncertain by about 0.9, from the reference alone. The other is from the clean fault's energies in the DFT code under biaxial strains of ±2%, as each per cent changes the lattice by +0.03%, taken as alike along all axes.", "r2SCAN": -19.6, "its_parts": {"from_the_sites": -19.1, "from_the_lattice": -0.5}}, "relaxation_volume_at_the_reference_from_the_cell's_pressure_r2SCAN_ang3": 1.3, "clean_fault_r2SCAN": {"energy_mJ_per_m2": 437, "expansion_along_the_normal_ang": 0.01, "volume_for_each_site_ang3": 14.22}, "perfect_crystal_r2SCAN": {"space_group": "Fm-3m (225)", "unstrained_cell_to_which_the_indices_refer": {"a_ang": 3.845, "b_ang": 3.845, "c_ang": 3.845, "alpha": 90.0, "beta": 90.0, "gamma": 90.0}, "bulk_modulus_at_fixed_shape_and_sites_GPa": 377}, "structures_r2SCAN": {"about": "The atoms are those nearest the guest, in Å from it, with z along the fault's normal.", "cell_ang": [[8.157, -4.709, 0.0], [0.0, 9.419, 0.0], [0.0, 0.0, 24.431]], "at_a_height_of_-1.12_ang": ["As 0.000 0.000 0.000", "Ir 1.382 0.798 2.170", "Ir 0.000 -1.596 2.170", "Ir -1.382 0.798 2.170", "Ir 1.365 2.376 -0.071", "Ir 2.741 -0.006 -0.071", "Ir -1.375 -2.370 -0.071", "Ir 1.375 -2.370 -0.071", "Ir -2.741 -0.006 -0.071", "Ir -1.365 2.376 -0.071", "Ir 1.366 0.789 -2.287", "Ir 0.000 -1.577 -2.287", "Ir -1.366 0.789 -2.287", "Ir -2.708 -1.564 2.174", "Ir 2.708 -1.564 2.174", "Ir 0.000 3.127 2.174", "Ir -2.706 -1.562 -2.278", "Ir 2.706 -1.562 -2.278", "Ir 0.000 3.124 -2.278", "Ir 0.000 0.000 4.384", "Ir 1.361 -3.925 2.184", "Ir -2.719 3.141 2.184", "Ir 4.074 2.352 -0.068", "Ir 0.000 -4.704 -0.068", "Ir -4.074 2.352 -0.068", "Ir 1.357 -3.927 -2.288", "Ir -2.722 3.138 -2.288", "Ir -1.358 -0.784 -4.498", "Ir 0.000 1.569 -4.498", "Ir 1.358 -0.784 -4.498"], "at_the_reference": ["As 0.000 0.000 0.000", "Ir 1.363 2.361 0.000", "Ir 2.726 0.000 0.000", "Ir -1.363 -2.361 0.000", "Ir 1.363 -2.361 0.000", "Ir -2.726 0.000 0.000", "Ir -1.363 2.361 0.000", "Ir 1.367 0.789 -2.237", "Ir -1.367 -0.789 2.237", "Ir 1.367 -0.789 2.237", "Ir 0.000 -1.578 -2.237", "Ir 0.000 1.578 2.237", "Ir -1.367 0.789 -2.237", "Ir 2.711 1.565 2.215", "Ir -2.711 -1.565 -2.215", "Ir 0.000 -3.131 2.215", "Ir 2.711 -1.565 -2.215", "Ir -2.711 1.565 2.215", "Ir 0.000 3.131 -2.215", "Ir 4.078 2.355 0.000", "Ir 0.000 4.709 0.000", "Ir 4.078 -2.355 0.000", "Ir 2.723 -3.140 2.223", "Ir 1.358 -3.928 -2.223", "Ir -1.358 3.928 2.223", "Ir -2.723 3.140 -2.223", "Ir 1.359 0.785 4.445", "Ir -1.359 -0.785 -4.445", "Ir 0.000 -1.570 4.445", "Ir 1.359 -0.785 -4.445"]}, "run_times": ["r²SCAN relaxation of the perfect crystal, in the DFT code (1 atoms): 14 s on 8 vCPUs (AMD EPYC).", "r²SCAN relaxation of a fault, with single points of it and of the perfect crystal, in the DFT code, in which at least one calculation stopped for want of memory (11 atoms): 489 s on 16 vCPUs (AMD EPYC).", "a search of a guest's sites and forms on the learned potential PET-MAD (132 atoms): 74 s on 16 vCPUs (AMD EPYC).", "r²SCAN runs of the wide cell without a guest, in the DFT code, 2 runs (132 atoms): 121 to 470 s each on 16 vCPUs (AMD EPYC).", "r²SCAN relaxation and single point of a guest at one site, in the DFT code, 5 runs (132 atoms): 2,356 to 3,609 s each on 16 vCPUs (AMD EPYC).", "PBEsol search for the perfect crystal's volume, in the DFT code (1 atoms): 5 s on 8 vCPUs (AMD EPYC).", "PBEsol single points on r²SCAN's structures, in the DFT code, 3 runs (132 atoms): 422 to 831 s each on 16 vCPUs (AMD EPYC).", "RPBE search for the perfect crystal's volume, in the DFT code (1 atoms): 4 s on 8 vCPUs (AMD EPYC).", "RPBE single points on r²SCAN's structures, in the DFT code, 3 runs (132 atoms): 484 to 957 s each on 16 vCPUs (AMD EPYC)."]}